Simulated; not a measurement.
{"formula": "TlSrTeBr", "space_group": "R3m", "property": "spin–orbit splittings at the band edges", "method": {"name": "r²SCAN with spin–orbit coupling", "program": "dft", "known_error": "In our tests on 11 semiconductors with no atom heavier than tellurium, r²SCAN's split-off energies were typically 5% under the measured ones (in Carrier and Wei, arXiv:cond-mat/0403409), while its gaps are usually too narrow, and its spin splittings have had only one test against measurement (Sakano et al., arXiv:1205.3005)."}, "notes": ["The bands, and so the gap, were made self-consistent with spin–orbit coupling, with no atom moved.", "Coordinates of k are in the reciprocal axes of the conventional cell.", "The remaining notes are on the crystal's structure and ground state.", "Without spin–orbit coupling, the gap in r²SCAN+rVV10 of a halide of Tl or Pb is typically about 10% too narrow.", "With spin–orbit coupling a gap in r²SCAN+rVV10 is usually too narrow, so it needn't be nearer the real one than the gap without."], "values": {"r²SCAN_gap_without_the_coupling_eV": 2.49, "r²SCAN_gap_with_the_coupling_eV": 2.21, "valence_top_at": "near k = (0.02, 0.02, 1.5)", "conduction_bottom_at": "zone-boundary point k = (0, 0, 1.5)", "valence_spin_splitting_meV": 65, "valence_spin_splitting_coefficient_α_eV_Å": 0.66, "conduction_spin_splitting_meV": 0, "conduction_spin_splitting_coefficient_α_eV_Å": 0.17}, "structure": {"cell": {"a": 4.633, "c": 23.907}, "sites": [["Tl", "3a", 0, 0, 0], ["Sr", "3a", 0, 0, 0.4903], ["Te", "3a", 0, 0, 0.7454], ["Br", "3a", 0, 0, 0.2253]], "relaxed_in": "r²SCAN+rVV10", "starting_structure": "a calculated one from the Alexandria database"}, "ground_state": {"method": "r²SCAN+rVV10", "program": "dft", "energy_above_hull_meV_per_atom": 47, "magnetic_order": "none"}, "notes_on_the_results": {"notes": ["Without the coupling, the valence edge at the zone-boundary point k = (0, 0, 1.5) has three levels within 434 meV. With it, the second pair of levels there lies 323 meV lower than the first, and the third 972 meV lower. The closest fit to one threefold level has a split-off energy of 743 meV. That doesn't count as a value, since levels so far apart may be unrelated, and fit by chance.", "Without the coupling, the conduction edge isn't a threefold level that lies clear of the other bands, so it gets no split-off energy.", "Spins at the valence edge: the band's two branches lie 65 meV apart. The edge lies 0.056 Å⁻¹ from the zone-boundary point k = (0, 0, 1.5), where time reversal makes them meet, and 19 meV higher than the band there. Near that point they part by 2αk, with a linear coefficient α of 0.66 eV Å across [0 0 1] and next to nothing along it. The spins circle round the point at right angles to k, in Rashba's pattern. Their component along any one axis makes up at most 50% of their squared length, with each direction of k weighted by its splitting squared. Rashba's pattern makes up 100% of the spins' squared length, with the same weights.", "Spins at the conduction edge: the band's two branches lie within 1 meV of each other. Near the zone-boundary point k = (0, 0, 1.5) they part by 2αk, with a linear coefficient α of 0.17 eV Å across [0 0 1] and next to nothing along it. The spins circle round the point at right angles to k, in Rashba's pattern. Their component along any one axis makes up at most 50% of their squared length, with each direction of k weighted by its splitting squared. Rashba's pattern makes up 100% of the spins' squared length, with the same weights."]}, "run_times": {"this_property": ["r²SCAN single point, 2 runs (4 atoms): 5 s (64 k-points) and 9 s (256 k-points) on 4 vCPUs (Intel Xeon).", "r²SCAN single point with band energies, 2 runs (4 atoms, 64 k-points): 5 s (bands at 3 k-points) and 10 s (bands at 48 k-points) on 4 vCPUs (Intel Xeon).", "r²SCAN+SOC single point with band energies (4 atoms, 64 k-points, with a search for the band edges over many further k-points): 8 s on 16 vCPUs (AMD EPYC).", "Together these used 4.1 vCPU-minutes."]}}